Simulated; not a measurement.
{"formula": "YMgCuAu", "space_group": "F-43m", "property": "Mössbauer parameters", "of": {"nucleus": "197Au"}, "method": {"name": "r²SCAN", "program": "dft", "known_error": "In our tests on ten salts, and no alloy, its splittings missed the measured ones by 0.4 mm/s on average, and by as much where they were small."}, "notes": ["The parameters are for atoms at rest. They are calculated with harder PAW data than usual. Velocities are for the γ ray of 77.3 keV.", "The line was fitted to shifts from −1.47 to +2.45 mm/s, so one outside that range may be further off.", "The values leave out spin–orbit coupling."], "values": {"sites": {"Au": {"isomer_shift_mm_per_s": null, "quadrupole_splitting_mm_per_s": 0}}}, "structure": {"cell": {"a": 6.77}, "sites": [["Y", "4a", 0, 0, 0], ["Mg", "4b", 0.5, 0.5, 0.5], ["Cu", "4c", 0.25, 0.25, 0.25], ["Au", "4d", 0.75, 0.75, 0.75]], "relaxed_in": "r²SCAN", "starting_structure": "a calculated one from the Alexandria database"}, "ground_state": {"method": "r²SCAN", "program": "dft", "energy_above_hull_meV_per_atom": 74, "magnetic_order": "none"}, "notes_on_the_results": {"notes": ["At Au the isomer shift comes out as +6.02 mm/s.", "By Löwdin's projections, Au's d orbitals hold 9.66 electrons. These counts move charge from anions to cations, so they compare only between sites with like neighbours, and to about 0.03 electron.", "The isomer shift is against a source in Pt, from the density at the nucleus by a straight line that is fitted to the measured shifts of 12 sites. It misses those by nearly a fifth of their range, so the shift isn't given as a value."]}, "run_times": {"this_property": ["r²SCAN single point with electric field gradients, 2 runs (4 atoms, 800 eV cutoff): 30 s (17×17×17 k-mesh) and 62 s (23×23×23 k-mesh) on 4 vCPUs (AMD EPYC).", "r²SCAN single point (4 atoms, 14×14×14 k-mesh): 12 s on 4 vCPUs (AMD EPYC).", "Together these used 6.9 vCPU-minutes."]}}